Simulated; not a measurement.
{"formula": "CuSe2O5", "space_group": "C2/c", "property": "lattice thermal conductivity", "of": {"temperature_K": 300}, "method": {"name": "the phonons' Boltzmann equation with three-phonon, four-phonon and isotope scattering but none by spins, and wave-like tunnelling between branches, on forces from r²SCAN+rVV10", "program": "The DFT code, phono3py 4.13 and FourPhonon 1.3, with our own scripts for the force constants", "known_error": "In our test of r²SCAN+rVV10 near 300 K on 14 crystals of layers or chains, and none of molecules, it was typically a factor of 1.4 from the measured value, and mostly too high. None of those was a metal or a magnet, or held hydrogen."}, "notes": ["The conductivity is a mean over directions, for the perfect lattice as it is at 0 K, whether or not that survives to this temperature.", "The force constants were fitted to the forces in 46 randomly displaced supercells, with Born charges found by perturbation theory with PBEsol+U, on the crystal as relaxed in that, with a U of 7 eV on Cu.", "Across weak bonds the value is the least sure: in three layered crystals, other random supercells moved it by 11 to 24%, and the ratio of the best direction to the worst by up to 37%.", "The forces are those of the antiferromagnetic state that was calculated, at 0 K. Heat that the spins carry is left out, and so is their scattering of phonons. That scattering would lower the lattice's part, above all where the spins are disordered. In our test at 300 K, MnF₂, MnO and MnTe, and NiO and Fe₂O₃ with a U, came out at 0.7 to 1.4 times their measured conductivities, but Cr₂O₃ at 3.4 times.", "The strongest bonds set the cubic forces' share, which says little of a loosely held atom.", "The carriers' medians are weighted by the heat that each mode carries, and that of the free path needn't be the product of the other two. These medians follow whichever modes still carry the heat, so more scattering can raise them.", "Branches are counted from the lowest at each wavevector.", "The phonons' mesh has 378 wavevectors, and a listed mode's share of the heat is that of all its equivalent wavevectors together. The modes nearest Γ also stand for the longer waves that the mesh misses, so their shares, and those of the lowest frequencies, depend on the mesh. The four-phonon rates are sampled at random, so the lifetime and share of a mode that is scattered mostly that way can be far off.", "Tunnelling between branches is in the conductivity, and is left out of the shares of the heat and of the medians.", "The grains' walls are taken to scatter every phonon. The values by axis within one grain have the bulk crystal's tunnelling.", "An element's sites are numbered in the order in which the structure lists them.", "The heat capacity and the diffusivity too are the vibrations' alone.", "Wavevectors q are in the reciprocal axes of the conventional cell.", "The remaining notes are on the crystal's structure and ground state.", "Without a U, the gap in r²SCAN+rVV10 of a compound with moments on an open d shell can be several times too narrow.", "r²SCAN+rVV10 can choose the wrong magnetic order, or give one to a crystal that really has none."], "values": {"conductivity_W_per_m_K": 1.9, "conductivity_by_axis_W_per_m_K": {"a": 1.8, "b": 1.9, "c": 2.3}, "principal_conductivities_W_per_m_K": [1.6, 1.9, 2.4], "isotopically_pure_conductivity_W_per_m_K": 1.9, "conductivity_in_100_nm_grains_W_per_m_K": 1.7, "conductivity_by_axis_within_one_100_nm_grain_W_per_m_K": {"a": 1.5, "b": 1.6, "c": 2.1}, "frequency_below_which_heat_is_carried_in_100_nm_grains_cm-1": {"50%": 54, "90%": 317}, "percent_of_heat_by_the_lowest_three_branches_in_100_nm_grains": 58, "lattice_thermal_diffusivity_mm2_per_s": 0.83, "isochoric_heat_capacity_MJ_per_m3_K": 2.34, "heat_carriers": {"median_free_path_nm": 10, "median_speed_km_per_s": 2.0, "median_lifetime_ps": 5.0, "percent_of_heat_capacity_that_carries_half_the_heat": 1.4}, "frequency_below_which_heat_is_carried_cm-1": {"50%": 46, "90%": 277}, "percent_of_heat_by_frequency_cm-1": {"0 to 50": 54, "50 to 100": 21, "100 to 150": 6, "150 to 200": 4, "200 to 250": 3, "250 to 300": 2, "300 to 350": 2, "350 to 400": 2, "400 to 450": 1, "450 to 500": 0, "over 500": 5}, "percent_of_heat_by_branch": {"1": 17, "2": 26, "3": 22, "4": 3, "5": 4, "6": 3, "7 to 48": 26}, "modes_that_carry_the_most_heat": [{"branch": 3, "at": "q = (0, 1/9, 0)", "equivalent_wavevectors": 2, "frequency_cm-1": 26, "speed_km_per_s": 3.3, "lifetime_ps": 26, "percent_of_heat": 3.2}, {"branch": 2, "at": "q = (0, 1/9, 1/7)", "equivalent_wavevectors": 4, "frequency_cm-1": 22, "speed_km_per_s": 2.3, "lifetime_ps": 25, "percent_of_heat": 2.5}, {"branch": 3, "at": "q = (0, 1/9, 1/7)", "equivalent_wavevectors": 4, "frequency_cm-1": 37, "speed_km_per_s": 3.6, "lifetime_ps": 9.7, "percent_of_heat": 2.3}, {"branch": 2, "at": "q = (1/3, 0, 0)", "equivalent_wavevectors": 2, "frequency_cm-1": 21, "speed_km_per_s": 2.1, "lifetime_ps": 32, "percent_of_heat": 1.8}, {"branch": 3, "at": "q = (1/3, 1/9, 0)", "equivalent_wavevectors": 4, "frequency_cm-1": 42, "speed_km_per_s": 2.9, "lifetime_ps": 10, "percent_of_heat": 1.8}, {"branch": 2, "at": "q = (0, 1/9, 0)", "equivalent_wavevectors": 2, "frequency_cm-1": 18, "speed_km_per_s": 2.3, "lifetime_ps": 29, "percent_of_heat": 1.7}, {"branch": 3, "at": "q = (0, 0, 1/7)", "equivalent_wavevectors": 2, "frequency_cm-1": 21, "speed_km_per_s": 3.2, "lifetime_ps": 18, "percent_of_heat": 1.7}, {"branch": 2, "at": "q = (1/3, 1/9, 0)", "equivalent_wavevectors": 4, "frequency_cm-1": 29, "speed_km_per_s": 2.3, "lifetime_ps": 16, "percent_of_heat": 1.6}], "heat_capacity_weighted_anharmonic_linewidth_percent_of_frequency": 3.5, "cubic_forces_at_classical_thermal_displacements_percent_of_harmonic": 15, "four_phonon_percent_of_heat_carrying_phonons_scattering": 20, "tunnelling_percent_of_conductivity": 14}, "structure": {"cell": {"a": 12.251, "b": 4.916, "c": 7.763, "beta": 112.13}, "sites": [["Cu", "4a", 0, 0, 0], ["Se", "8f", 0.1417, 0.4395, 0.3323], ["O", "4e", 0, 0.6198, 0.25], ["O", "8f", 0.1261, 0.2307, 0.1549], ["O", "8f", 0.1268, 0.2298, 0.4937]], "relaxed_in": "r²SCAN+rVV10", "starting_structure": "a measured one from the Crystallography Open Database"}, "ground_state": {"method": "r²SCAN+rVV10", "program": "dft", "energy_above_hull_meV_per_atom": 0, "magnetic_order": "antiferromagnetic"}, "notes_on_the_results": {"notes": ["The direction of the lowest principal value lies 14° from the normal to b and c.", "The conductivity would be 27% higher without four-phonon scattering, and 1% lower in the relaxation-time approximation.", "Our own correction for the longest sound waves, which phono3py's mesh samples poorly, gives 11% of the conductivity.", "Tunnelling isn't calculated again for the mean values without four-phonon scattering, with one isotope of each element and in grains, but is held at 0.27 W/(m K).", "By the fitted force constants, the lowest optical mode at Γ is 61 cm⁻¹, with 53% of its kinetic energy on Cu, 36% on O (17% on O3 and 16% on O2) and 11% on Se; and the lowest mode of the waves that double the cell, at q = (1/2, 1/2, 1/2), is 41 cm⁻¹, with 55% of its kinetic energy on Se, 33% on O (15% on O2 and 14% on O3) and 13% on Cu.", "A separate calculation of its harmonic spectrum, by frozen waves, found no imaginary mode at its own wavevectors."]}, "run_times": {"this_property": ["Drawing of randomly displaced supercells: 2 s on 4 vCPUs (Intel Xeon).", "r²SCAN+rVV10 single point, 50 runs (spin-polarised): from 30 s (96 atoms, 4 k-points) to 5.1 min (160 atoms, 12 k-points) on 16 vCPUs, summing to 80 min.", "PBEsol+U single point, 2 runs (32 atoms, 24 k-points, spin-polarised): 19 to 21 s each on 4 vCPUs (AMD EPYC).", "PBEsol+U search for the lowest filling of the orbitals (32 atoms, 9 k-points, spin-polarised, light settings): 14 s on 4 vCPUs (AMD EPYC).", "PBEsol+U relaxation, 2 runs (32 atoms, spin-polarised): 19 s (96 k-points, 2 steps) and 21 s (24 k-points, 10 steps) on 16 vCPUs (AMD EPYC).", "PBEsol+U single point with band energies, 3 runs (32 atoms, 96 k-points, spin-polarised): from 31 s (bands at 8 k-points) to 41 s (bands at 72 k-points) on 16 vCPUs, summing to 1.8 min.", "PBEsol+U DFPT permittivity and Born charges with their ground state (32 atoms, 36 k-points, 144-point k-mesh for the field's response in a reduced basis, spin-polarised): 12 min on 16 vCPUs (AMD EPYC).", "phono3py and FourPhonon, phonon Boltzmann transport with three-phonon scattering and randomly sampled four-phonon processes, after a fit of force constants to given forces (16 atoms, 378 three-phonon q-points): 4.5 min on 16 vCPUs (Intel Xeon).", "Together these used 26 vCPU-hours."]}}